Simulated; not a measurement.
{"formula": "YP5", "space_group": "P2_1/m", "property": "pair of antisites", "of": {"defect": "P and Y on each other's sites", "ends_as": "another defect, in which an exchanged atom lies far from the site that it was given", "charge": 0}, "method": {"name": "r²SCAN supercell, relaxed in a fixed cell", "program": "dft", "known_error": "It wasn't checked against measurement; in our tests larger cells changed it by up to 0.52 eV, and may change it by more where the two atoms aren't neighbours or leave their sites."}, "notes": ["Two nearby atoms of unlike elements, from among P and Y, were exchanged in a supercell of 72 atoms that repeats every 11.4 Å, and all atoms were relaxed in the fixed cell.", "Only the neutral defect was calculated, though in a crystal with a gap a charged one may cost less.", "An element's sites are numbered in the order in which the structure lists them."], "caution": "The crystal's structure or ground state is in some doubt; see the notes after the results.", "values": {"energy_to_exchange_two_nearby_atoms_eV": 2.85}, "structure": {"cell": {"a": 4.97, "b": 9.419, "c": 5.367, "beta": 102.24}, "sites": [["Y", "2e", 0.003, 0.25, 0.3475], ["P", "2e", 0.2809, 0.25, 0.8936], ["P", "4f", 0.2881, 0.5287, 0.4035], ["P", "4f", 0.3847, 0.5919, 0.0456]], "relaxed_in": "r²SCAN", "starting_structure": "a calculated one from the Materials Project"}, "ground_state": {"method": "r²SCAN", "program": "dft", "energy_above_hull_meV_per_atom": 0, "magnetic_order": "none"}, "notes_on_the_results": {"notes": ["The cheapest pair that stays exchanged is P3–Y (2.94 Å), whose exchange takes 2.85 eV.", "The exchanged Y ends 1.2 Å and the exchanged P ends 1.2 Å from the site that it was given, so the energy is that of what the swap turns into, and not of a plain pair of antisites. The distances that shorten by 0.4 Å or more, to under 3.6 Å, are 1 P–Y from 3.43 to 3.00 Å, 1 P–Y from 3.70 to 3.02 Å, 1 P–Y from 3.86 to 3.04 Å, 3 P–P from 2.98 to 2.30 Å, 1 P–P from 4.23 to 3.49 Å and 1 P–P from 4.07 to 3.52 Å. In all, 1 P and 1 Y move by 1.2 Å.", "The crystal's gap in r²SCAN is 0.33 eV, and the swap leaves no level deep in it, and no free electrons or holes.", "A learned potential (PET-OMat) gave DFT its first guesses, and found no other low minimum by pushing the atoms around this pair, leaving aside any in which it goes back. Also relaxed: P2–Y (4.50 Å) from its first guess, 2.26 eV higher; P2–Y (4.50 Å) from a pushed guess, 2.99 eV higher. P2–Y (3.01 Å), P2–Y (2.97 Å), P1–Y (3.04 Å) and P1–Y (2.96 Å) don't count, since on relaxing one of the two atoms goes back to its own site. Further pairs were relaxed only with that potential, which puts P2–Y (4.07 Å), P2–Y (4.48 Å) and P1–Y (3.89 Å) higher, though it can misrank them. The relaxation kept any symmetry that the pair has, which may be all that stops its atoms from going back.", "The remaining notes are on the crystal's structure and ground state.", "In r²SCAN, a gap as narrow as this crystal's is often half the real one, or less."]}, "run_times": {"this_property": ["The learned potential PET-OMat, relaxations of a supercell with an antisite pair, 2 runs (72 atoms): 46 s (5 defect positions) and 81 s (4 defect positions) on 16 vCPUs (AMD EPYC).", "r²SCAN relaxation in a fixed cell, 9 runs (72 atoms, 8 k-points): from 27 s (6 steps) to 75 s (17 steps) on 16 vCPUs (AMD EPYC), summing to 6.9 min.", "r²SCAN single point, 16 runs (72 atoms): from 29 s to 1.9 min (both of those: 8 k-points, spin-polarised) on 16 vCPUs (AMD EPYC), summing to 12 min.", "r²SCAN single point, 2 runs (12 atoms): 10 s (48 k-points) and 12 s (180 k-points) on 4 vCPUs (AMD EPYC).", "Together these used 5.6 vCPU-hours.", "Its runs, timed or not, include those on the perfect crystal."]}}